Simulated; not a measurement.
{"material": "amorphous C₇₈H₂₂ at 2.661 g/cm³", "nominal_atomic_percent": {"C": 78.0, "H": 22.0}, "how_its_cells_were_made": "Learned potentials (NEPs) cooled 6 melts of about 118 atoms (starting temperature 4000 K) at 8.8 to 35 K/ps, at the stated density. Of several coolings of each, the amorphous one of lowest energy was annealed by the learned potential PET-MAD. The amorphous ones were 5 from NEP89. VASP, in r²SCAN+rVV10 without spin, then relaxed each glass's atoms at 0 K. Springs hindered gas molecules from forming while it was hot. The density is an input. So fast a quench leaves far more dangling bonds than a real film has, and the composition may really crystallise or unmix.", "remarks": ["Some of these results are doubtful; see the notes after them."], "cell": "Number 2 of 5. One cell's values scatter about the glass's.", "atoms_in_the_cell": {"C": 92, "H": 26}, "structure": {"method": "A learned potential's quench, last relaxed in r²SCAN+rVV10 by our DFT code.", "cubic_cell_side_angstrom": 8.904, "positions_angstrom": {"C": [[5.78, 8.3, 7.0], [4.29, 3.0, 7.75], [7.8, 8.29, 5.43], [1.41, 6.3, 7.2], [0.97, 7.81, 3.91], [8.58, 4.43, 6.41], [8.73, 3.87, 4.97], [7.45, 1.73, 5.24], [4.99, 8.59, 3.38], [1.05, 2.52, 7.37], [1.3, 0.11, 7.99], [5.15, 0.77, 0.14], [1.27, 8.0, 0.06], [1.15, 1.3, 3.18], [0.11, 5.11, 4.18], [4.35, 4.13, 4.62], [1.44, 3.64, 2.62], [6.5, 1.86, 1.82], [8.74, 3.41, 7.49], [8.31, 8.36, 1.73], [7.67, 8.24, 2.93], [1.65, 6.9, 4.84], [7.6, 3.03, 4.74], [3.7, 1.81, 7.15], [5.29, 2.0, 0.93], [4.86, 5.26, 7.33], [4.83, 5.78, 2.72], [3.0, 0.23, 4.33], [4.48, 5.42, 8.81], [1.33, 5.64, 0.65], [1.32, 1.9, 0.81], [6.5, 3.62, 8.16], [7.31, 5.19, 6.5], [6.19, 7.88, 3.1], [4.06, 0.06, 0.49], [4.93, 4.38, 0.73], [1.36, 8.65, 6.64], [6.06, 6.58, 2.47], [3.31, 0.66, 1.74], [1.34, 6.64, 8.57], [7.17, 3.01, 2.47], [1.57, 5.48, 4.48], [1.2, 1.5, 8.4], [6.62, 4.34, 2.66], [4.07, 4.07, 6.99], [3.64, 6.32, 1.96], [1.26, 3.92, 7.85], [6.11, 0.54, 7.93], [7.44, 8.13, 0.56], [8.34, 7.65, 4.08], [1.35, 3.27, 1.24], [7.51, 0.25, 8.38], [3.6, 8.65, 2.99], [1.51, 0.31, 4.24], [6.29, 4.73, 7.23], [6.56, 3.42, 3.84], [1.97, 4.44, 5.47], [1.47, 7.4, 2.51], [1.39, 4.3, 0.31], [1.21, 5.01, 3.08], [4.0, 6.55, 0.5], [7.11, 5.71, 2.99], [4.61, 5.51, 4.18], [2.93, 7.38, 2.66], [6.26, 8.58, 5.54], [8.4, 0.74, 5.53], [0.95, 8.41, 1.49], [4.85, 6.54, 5.02], [4.37, 6.43, 6.47], [5.28, 3.17, 8.87], [4.38, 7.75, 7.21], [3.99, 7.71, 8.69], [3.03, 2.27, 5.9], [7.5, 6.72, 0.0], [1.51, 2.16, 5.98], [8.03, 6.12, 3.88], [3.58, 1.54, 4.7], [5.04, 1.77, 4.72], [3.35, 3.82, 5.71], [1.68, 0.85, 1.79], [5.24, 3.14, 4.32], [0.98, 0.78, 5.61], [1.21, 4.91, 6.73], [3.97, 2.04, 1.69], [7.72, 3.17, 8.42], [5.31, 4.59, 2.02], [1.16, 3.2, 4.97], [1.42, 2.71, 3.58], [1.49, 7.29, 6.22], [6.15, 1.11, 5.18], [0.98, 6.04, 2.04], [5.49, 7.79, 4.52]], "H": [[7.27, 1.31, 1.33], [4.08, 2.56, 2.62], [8.12, 7.63, 6.22], [8.25, 2.94, 2.52], [4.46, 1.11, 6.87], [7.88, 5.95, 0.66], [6.18, 1.19, 2.62], [6.16, 1.47, 7.36], [3.63, 8.38, 6.75], [8.81, 6.15, 1.98], [7.95, 2.59, 0.38], [6.39, 7.46, 7.29], [8.04, 1.12, 8.69], [3.33, 6.18, 6.35], [3.01, 5.44, 1.92], [3.25, 2.17, 3.88], [6.5, 6.4, 8.66], [3.05, 1.29, 7.82], [0.06, 1.25, 3.06], [8.06, 8.79, 7.54], [6.09, 6.65, 1.4], [8.07, 6.68, 7.99], [3.27, 8.35, 5.01], [7.15, 6.03, 5.83], [3.33, 2.67, 1.09], [6.44, 8.26, 0.96]]}}, "density": {"method": "It's an input.", "g_per_cm3": 2.66}, "pressure": {"method": "The static pressure at that density, in r²SCAN+rVV10 by our DFT code.", "known_error": "It was within 1.5 GPa of VASP's in 19 films. It depends on the quench, and isn't a prediction of a deposited film's stress.", "caution": "Some of these results are doubtful; see the notes after them.", "gpa": 16.9, "notes_on_the_results": {"caution": ["At this density the quenched network is strongly compressed, so the values below aren't those of a film that is free of stress."]}}, "thermal_conductivity": {"method": "Calculated by the harmonic theory of Allen and Feldman, in r²SCAN+rVV10 without spin, by our plane-wave PAW DFT code. That relaxed the cell's atoms again at its volume, to 0.003 eV/Å, and found its force constants by perturbation theory, at 500 eV and the k-point (¼, ¼, ¼). They were interpolated to 4×4×4 wavevectors. The long-ranged forces of the Born charges are left out in this cell, where the filled and empty levels at that k-point, which may be a defect's, lie within 0.5 eV, and the levels there are smeared by 0.05 eV. A mode's diffusivity sums its couplings to the others by the heat flux, and we gave that sum's delta function a Gaussian's standard deviation of 2.9 meV, which is four spacings of the lower half of the modes. The modes have Bose–Einstein statistics, and the structure is frozen at every temperature. Anharmonicity, the long free paths of sound waves, any electrons' heat and a film's interfaces are left out.", "known_error": "It failed its check, and can read far too low. For 17 films of silicon nitride, silicon and carbon at room temperature, it gave a median 0.7 of the measured value, and 0.4 to 1.0 for eight in ten. It told them apart no better than one constant does. Hydrogenated silicon came out at a third of the measured value, and a bulk diamond-like carbon at under a tenth. Three carbon films read 0.8 to 1.5 at room temperature, and 0.4 to 0.9 at 100 K.", "cautions": ["Some of these results are doubtful; see the notes after them."], "at_300_k_w_per_m_k": 2.02, "along_x_y_and_z_at_300_k_w_per_m_k": [1.34, 2.4, 2.31], "by_temperature_w_per_m_k": {"100 K": 0.435, "150 K": 0.836, "200 K": 1.26, "250 K": 1.66, "300 K": 2.02, "400 K": 2.58, "500 K": 2.97, "600 K": 3.24}, "notes_on_the_results": {"cautions": ["In this cell, halving or doubling the Gaussian changes the value at 300 K by 11%.", "In this cell, halving or doubling the Gaussian changes the value at 100 K by 33%."]}}, "notes_on_the_results": {"remarks": ["1 of the 6 melts ended with crystallites or stacked layers, and is left out."]}, "run_times": ["r²SCAN+rVV10 relaxation, perturbation theory and Allen–Feldman sums in our DFT code (118 atoms): 329 s on 16 vCPUs (AMD EPYC)."]}